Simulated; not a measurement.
{"formula": "BaSnS3", "space_group": "Pnma", "property": "effective masses", "method": {"name": "r²SCAN+rVV10 without spin–orbit coupling or phonons, as the bare bands' conductivity masses, averaged over each edge's carriers at 300 K", "program": "The DFT code and BoltzTraP2 26.3.1", "known_error": "In our tests against HSE06 with spin–orbit coupling, r²SCAN's mean masses were 8% off for the electrons of 12 semiconductors and 13% off for the holes of nine, which were mostly too light."}, "notes": ["A carrier's mass is the harmonic mean over directions.", "The distance to the next band is the least at one k-point, among the states within 0.1 eV of the edge.", "Coordinates of k are in the reciprocal axes of the conventional cell.", "The remaining notes are on the crystal's structure and ground state.", "The gap in r²SCAN+rVV10 is typically 20 to 30% too narrow, by our tests."], "values": {"electron_mass_mₑ": 0.76, "electron_masses_by_direction_mₑ": {"along b": 0.35, "along a": 1.8, "along c": 1.9}, "electron_density_of_states_mass_mₑ": 1.6, "effective_density_of_conduction_states_at_300_K_per_cm3": 4.9e+19, "conduction_bottom_at": "near k = (0.35, 0, 0)", "distance_to_the_next_conduction_band_eV": 0.0, "hole_mass_mₑ": 1.2, "hole_masses_by_direction_mₑ": {"along a": 0.67, "along b": 0.99, "along c": 12}, "hole_density_of_states_mass_mₑ": 2.8, "effective_density_of_valence_states_at_300_K_per_cm3": 1.2e+20, "valence_top_at": "near k = (0, 0.13, 0)", "distance_to_the_next_valence_band_eV": 0.0}, "structure": {"cell": {"a": 8.533, "b": 3.933, "c": 14.56}, "sites": [["Ba", "4c", 0.0775, 0.25, 0.174], ["Sn", "4c", 0.3322, 0.25, 0.9427], ["S", "4c", 0.21, 0.25, 0.7903], ["S", "4c", 0.3387, 0.25, 0.5025], ["S", "4c", 0.4719, 0.25, 0.1011]], "relaxed_in": "r²SCAN+rVV10", "starting_structure": "a calculated one from the Materials Project"}, "ground_state": {"method": "r²SCAN+rVV10", "program": "dft", "energy_above_hull_meV_per_atom": 0, "magnetic_order": "none"}, "run_times": {"this_property": ["r²SCAN+rVV10 single point with band energies, 6 runs (20 atoms, 20 k-points): from 10 s (bands at 32 k-points) to 38 s (bands at 320 k-points) on 16 vCPUs (AMD EPYC), summing to 2.5 min.", "r²SCAN+rVV10 single point with band energies (20 atoms, 20 k-points, bands at 2 k-points): 12 s on 4 vCPUs (AMD EPYC).", "BoltzTraP2, band interpolation and Boltzmann transport (20 atoms, 9 bands, 673 irreducible k-points): 12 s on 4 vCPUs (Intel Xeon).", "Together these used 42 vCPU-minutes."]}}